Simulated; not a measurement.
{"formula": "Li2UGeTe4", "space_group": "P2/m", "property": "band gap", "method": {"name": "HSE06, without phonons or spin–orbit coupling", "program": "dft", "known_error": "We have no test on such magnets, and in our tests on four magnetic dioxides of actinides HSE06 missed the measured gap by 0.3 eV on average."}, "notes": ["Whether the gap is direct is judged in the zone of the magnetic cell, which is twice as large as the crystal's primitive cell and folds its bands.", "Spin–orbit coupling, which is left out, splits a partly filled f shell, and may change this gap markedly.", "The remaining notes are on the crystal's structure and ground state.", "A partly filled 5f shell has several states in r²SCAN, and a calculation can end in one that is up to 0.1 eV per atom above the lowest, with another gap and another ranking of the magnetic orders.", "The ground state's moments on uranium are the spins alone, without the orbital moments that spin–orbit coupling brings. The real moments on uranium, and their order, may be quite different, or they may vanish.", "r²SCAN+rVV10 can choose the wrong magnetic order, or give one to a crystal that really has none."], "values": {"band_gap_eV": 1.01, "gap_type": "indirect", "least_direct_gap_eV": 1.06, "band_gap_with_spin_orbit_eV": null}, "structure": {"cell": {"a": 7.251, "b": 4.334, "c": 7.503, "beta": 109.59}, "sites": [["Li", "1a", 0, 0, 0], ["Li", "1f", 0, 0.5, 0.5], ["U", "1e", 0.5, 0.5, 0], ["Ge", "1g", 0.5, 0, 0.5], ["Te", "2m", 0.2456, 0, 0.7421], ["Te", "2n", 0.2545, 0.5, 0.2533]], "relaxed_in": "r²SCAN+rVV10", "starting_structure": "a calculated one from the Alexandria database"}, "ground_state": {"method": "r²SCAN+rVV10", "program": "dft", "energy_above_hull_meV_per_atom": 59, "band_gap_eV": 0.34, "band_gap_with_spin_orbit_eV": 0.32, "magnetic_order": "antiferromagnetic"}, "notes_on_the_results": {"notes": ["HSE06 with spin–orbit coupling isn't set up here for magnets. The change that the coupling makes in r²SCAN+rVV10 would leave a gap of 0.99 eV, but what it does to this partly filled shell there needn't hold in HSE06."]}, "run_times": {"this_property": ["HSE06 single point with band energies, 2 runs (16 atoms, 20 k-points, bands at 9 k-points, spin-polarised): 17 to 83 min each on 16 vCPUs (Intel Xeon).", "PBEsol+U single point, 2 runs (16 atoms, 6 k-points, spin-polarised): 29 to 53 s each on 4 vCPUs (Intel Xeon).", "PBEsol+U search for the lowest filling of the orbitals (16 atoms, 6 k-points, spin-polarised, light settings): 5.5 min on 4 vCPUs (Intel Xeon).", "Together these used 27 vCPU-hours."]}}